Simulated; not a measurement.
{"formula": "Ge3Si", "space_group": "P-4m2", "property": "thermal expansion", "method": {"name": "the quasi-harmonic approximation to first order (Grüneisen's relation), by finite displacements in r²SCAN", "program": "The DFT code for the forces and stresses, with our own scripts for the phonons and their sums", "known_error": "In our test of r²SCAN on 31 insulators without moments, mostly simple and all bonded in three dimensions, the mean coefficient near 300 K was typically 9% from the measured one, and nine in ten were within 20%, while the seven whose axes were compared, all uniaxial, were typically 1 × 10⁻⁶/K off along an axis and 4 at worst, which a crystal that expands more may exceed."}, "notes": ["The phonons are frozen waves at 8 special wavevectors, in supercells of up to 24 atoms, with the crystal pulled and pushed by up to 0.8%.", "The modes and the stiffness are kept as at 0 K, so above 300 K a real crystal's coefficient usually rises further than these do.", "The full quasi-harmonic approximation, which lets the crystal soften as it swells and here, as a simplification, takes each frequency as a straight line in the strain, tends to overshoot in insulators.", "The listed modes are at the volume of 0 K, and their Grüneisen parameters are for pressure from all sides. A single mode's is less sure than a group's, above all at a low frequency.", "Left out are defects, melting and other changes of phase, and any anharmonicity beyond the modes' shift with strain.", "A mean coefficient is over the directions, and at one temperature unless a range is named. The bulk moduli are Reuss's bound. Those at 0 and 300 K are the static lattice's at those temperatures' volumes, so they have only the softening that comes from swelling. The modes are grouped by frequency, and their Grüneisen parameters are weighted by heat capacity. Those, the thermal pressures and any compliances are at the volume of 0 K with zero-point motion, and the mean coefficient is the thermal pressure over three times the modulus there.", "Wavevectors q are in the reciprocal axes of the conventional cell."], "values": {"mean_linear_expansion_at_300_K_1e-6_per_K": 5.4, "expansion_by_axis_at_300_K_1e-6_per_K": {"a": 5.4, "b": 5.4, "c": 5.5}, "thermal_pressure_by_axis_at_300_K_MPa_per_K": {"a": 1.2, "b": 1.2, "c": 1.2}, "compliances_at_0_K_per_TPa": {"S11 + S12": 6.63, "S13": -2.3, "S33": 8.99}, "mean_linear_expansion_by_temperature_1e-6_per_K": {"100 K": 1.8, "200 K": 4.4, "300 K": 5.4, "400 K": 5.8, "500 K": 6.0, "700 K": 6.2, "1000 K": 6.3, "1300 K": 6.4}, "mean_linear_expansion_from_300_to_1000_K_1e-6_per_K": 6.1, "fully_quasi_harmonic_expansion_at_300_K_1e-6_per_K": 5.5, "mean_gruneisen_parameter_at_300_K": 0.75, "mean_frequency_by_third_of_the_modes_cm-1": {"lowest": 98, "middle": 225, "highest": 354}, "gruneisen_parameter_by_third_of_the_modes": {"lowest": -0.1, "middle": 1.1, "highest": 1.3}, "part_of_mean_expansion_by_third_of_the_modes_1e-6_per_K": {"lowest": -0.1, "middle": 2.8, "highest": 2.7}, "thermal_pressure_at_300_K_MPa_per_K": 1.2, "zero_point_swelling_percent_of_volume": 0.42, "volume_at_300_K_Å3_per_atom": 22.19, "density_at_300_K_g_per_cm3": 4.6, "static_bulk_modulus_GPa": 78, "bulk_modulus_at_0_K_GPa": 77, "bulk_modulus_at_300_K_GPa": 76, "heat_capacity_at_constant_pressure_at_300_K_J_per_K_mol_atoms": 22.3, "specific_heat_at_300_K_J_per_g_K": 0.363, "calculated_wavevectors": [{"at": "q = (1/6, 0, 1/6)", "percent_of_zone": 14.8, "modes_as_cm-1_and_gruneisen_parameter": [[49, 0.1], [49, 0.1], [97, -0.7], [99, 1.1], [125, 0.1], [213, 1.13], [263, 1.2], [277, 1.3], [284, 1.22], [384, 1.14], [388, 1.23], [396, 1.14]]}, {"at": "q = (1/6, 0, 1/2)", "percent_of_zone": 7.4, "modes_as_cm-1_and_gruneisen_parameter": [[74, -0.2], [90, -0.2], [92, 0.3], [103, 0.4], [153, 1.0], [169, 1.1], [273, 1.26], [276, 1.26], [282, 1.11], [377, 1.25], [382, 1.3], [394, 1.12]]}, {"at": "q = (1/2, 0, 1/6)", "percent_of_zone": 7.4, "modes_as_cm-1_and_gruneisen_parameter": [[79, -0.3], [95, -0.4], [106, 0.3], [114, 0.3], [191, 0.98], [195, 1.01], [252, 1.37], [275, 1.23], [276, 1.26], [368, 1.36], [384, 1.28], [385, 1.2]]}, {"at": "R", "percent_of_zone": 3.7, "modes_as_cm-1_and_gruneisen_parameter": [[67, -1.0], [70, -1.0], [77, -0.8], [81, -0.9], [230, 0.93], [231, 0.77], [254, 1.41], [271, 1.28], [284, 1.22], [385, 1.19], [386, 1.21], [393, 1.25]]}, {"at": "q = (1/3, 1/6, 1/6)", "percent_of_zone": 29.6, "modes_as_cm-1_and_gruneisen_parameter": [[80, -0.2], [95, 0.3], [114, 0.0], [132, 0.3], [164, 1.0], [202, 1.08], [244, 1.33], [274, 1.3], [278, 1.31], [364, 1.26], [381, 1.3], [386, 1.28]]}, {"at": "q = (1/3, 1/6, 1/2)", "percent_of_zone": 14.8, "modes_as_cm-1_and_gruneisen_parameter": [[85, -0.4], [85, -0.3], [105, 0.3], [120, 0.3], [190, 0.99], [197, 0.98], [256, 1.3], [262, 1.31], [283, 1.28], [367, 1.24], [377, 1.31], [393, 1.26]]}, {"at": "q = (1/2, 1/3, 1/6)", "percent_of_zone": 14.8, "modes_as_cm-1_and_gruneisen_parameter": [[89, -0.8], [100, -0.7], [113, -0.1], [130, 0.0], [210, 1.14], [216, 1.13], [253, 1.3], [260, 1.28], [275, 1.42], [361, 1.41], [376, 1.31], [383, 1.32]]}, {"at": "q = (1/2, 1/3, 1/2)", "percent_of_zone": 7.4, "modes_as_cm-1_and_gruneisen_parameter": [[106, -0.1], [114, 0.0], [122, 0.2], [147, 0.2], [201, 1.09], [203, 1.07], [242, 1.39], [244, 1.33], [277, 1.43], [359, 1.41], [371, 1.35], [378, 1.37]]}]}, "structure": {"cell": {"a": 3.967, "c": 5.604}, "sites": [["Ge", "1a", 0, 0, 0], ["Ge", "2g", 0, 0.5, 0.2557], ["Si", "1c", 0.5, 0.5, 0.5]], "relaxed_in": "r²SCAN", "starting_structure": "an ordered model of a disordered alloy, made by putting other elements into a structure from the Materials Project or the Crystallography Open Database and relaxing it with the learned potential PET-OMat"}, "ground_state": {"method": "r²SCAN", "program": "dft", "energy_above_hull_meV_per_atom": 8, "magnetic_order": "none"}, "notes_on_the_results": {"notes": ["As a check, a set that samples the zone more coarsely (6 special wavevectors, in supercells of up to 16 atoms) gives a mean coefficient of 5.4 × 10⁻⁶/K and a mean Grüneisen parameter of 0.74. Along an axis the two sets' coefficients differ by up to 0.2 × 10⁻⁶/K. Both sets were chosen by the learned potentials PET-OMAD and PET-MAD, which give 5.7 and 6.3 × 10⁻⁶/K for the mean coefficient, on structures that the potentials relaxed and DFT didn't.", "In the coarser set of wavevectors, the Grüneisen parameters of the groups of modes differ by up to 0.04, and their mean frequencies by up to 1%.", "Modes with a negative Grüneisen parameter cancel 8% of what the rest adds to the mean coefficient. In the coarser set that share is 9%.", "In DFT the crystal has no imaginary mode at the wavevectors that were calculated for these numbers, near the volume that zero-point motion gives it. It is stable throughout the zone in the learned potentials PET-OMAD, PET-MAD and PET-OMat, on structures that the potentials relaxed and DFT didn't.", "A separate calculation of its harmonic spectrum, by frozen waves, found no imaginary mode at its own wavevectors.", "The remaining notes are on the crystal's structure and ground state.", "At its size, the gap in r²SCAN is typically 20 to 40% too narrow, by our tests, and can be under half the real one."]}, "run_times": {"this_property": ["The learned potential PET-OMAD, relaxation, and quasi-harmonic phonons in supercells (4-atom unit cell): 57 s on 4 vCPUs (Intel Xeon).", "The learned potential PET-MAD, relaxation, and quasi-harmonic phonons in supercells (4-atom unit cell): 80 s on 4 vCPUs (Intel Xeon).", "The learned potential PET-OMat, relaxation, and quasi-harmonic phonons in supercells (4-atom unit cell): 38 s on 4 vCPUs (Intel Xeon).", "r²SCAN single point, 12 runs (4 atoms, 576 k-points): 8 to 11 s each on 4 vCPUs (AMD EPYC), summing to 2.0 min.", "r²SCAN single point, 300 runs: from 10 s (8 atoms, 324 k-points) to 90 s (24 atoms, 108 k-points) on 16 vCPUs (AMD EPYC), summing to 3.6 h.", "Together these used 59 vCPU-hours."]}}